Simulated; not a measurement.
{"formula": "TlCdCoCl5", "space_group": "C2/c", "property": "effective masses", "method": {"name": "r²SCAN+U+rVV10 without spin–orbit coupling or phonons, as the bare bands' conductivity masses, averaged over each edge's carriers at 300 K", "program": "The DFT code and BoltzTraP2 26.3.1"}, "notes": ["A carrier's mass is the harmonic mean over directions.", "The distance to the next band is the least at one k-point, among the states within 0.1 eV of the edge.", "The moments are held in their order, which a real crystal may have lost at 300 K. Another order, even of nearly the same energy, can halve or double a heavy mass.", "These masses can depend strongly on the U, and with the same U two codes differed by a quarter in one of our tests. Real carriers in such a crystal may hop as small polarons, which are left out.", "The remaining notes are on the crystal's structure and ground state.", "In our tests on five chlorides and bromides, the gap in r²SCAN with a U was up to 1.5 eV too narrow.", "r²SCAN+U+rVV10 can choose the wrong magnetic order, or give one to a crystal that really has none."], "caution": "Some of these results are doubtful; see the notes after them.", "structure": {"cell": {"a": 8.636, "b": 11.688, "c": 9.162, "beta": 112.02}, "sites": [["Tl", "4e", 0, 0.3509, 0.25], ["Cd", "4a", 0, 0, 0], ["Co", "4e", 0, 0.6844, 0.25], ["Cl", "4e", 0, 0.0853, 0.25], ["Cl", "8f", 0.119, 0.2067, 0.6146], ["Cl", "8f", 0.1844, 0.4241, 0.9472]], "relaxed_in": "r²SCAN+U+rVV10 (U = 2.3 eV on Co)", "starting_structure": "a calculated one from the Alexandria database"}, "values": {"electron_mass_mₑ": 9.5, "electron_masses_by_direction_mₑ": {"at 5° from c": 5.4, "along b": 11, "at 5° from the normal to the bc plane": 25}, "electron_density_of_states_mass_mₑ": 6.3, "effective_density_of_conduction_states_at_300_K_per_cm3": 3.9e+20, "distance_to_the_next_conduction_band_of_its_spin_eV": 0.0, "hole_mass_mₑ": 2.5, "hole_masses_by_direction_mₑ": {"at 7° from [101]": 1.9, "at 3° from [10−1]": 2.8, "along b": 3.2}, "hole_density_of_states_mass_mₑ": 2.1, "effective_density_of_valence_states_at_300_K_per_cm3": 7.8e+19, "distance_to_the_next_valence_band_of_its_spin_eV": 0.03}, "ground_state": {"method": "r²SCAN+U+rVV10", "program": "dft", "energy_above_hull_meV_per_atom": 52, "magnetic_order": "antiferromagnetic", "kind_of_order_is_decided_in_this_method": false}, "notes_on_the_results": {"notes": ["The magnetic cell is twice as large as the crystal's primitive cell. That folds the bands, so the next band can be the same one, brought from another wavevector.", "The remaining notes are on the crystal's structure and ground state.", "The magnetic order is undecided, since the lowest states are too close to rank with confidence.", "The gap depends on the order: in r²SCAN+U+rVV10 and on the same k-points, another state, with a net moment of 3.0 μB per formula unit, has a gap that is 0.16 eV narrower."], "on_the_method": {"known_error": "We have no test on magnets or on bands as narrow as its electrons', whose masses depend strongly on the functional and the U, and whose real carriers often hop as small polarons."}}, "run_times": {"this_property": ["r²SCAN+U+rVV10 single point with band energies, 7 runs (32 atoms, 48 k-points, spin-polarised): from 80 s (bands at 26 k-points) to 7.3 min (bands at 186 k-points) on 16 vCPUs (Intel Xeon), summing to 34 min.", "BoltzTraP2, band interpolation and Boltzmann transport (32 atoms, 22 bands, 274 irreducible k-points): 5 s on 4 vCPUs (Intel Xeon).", "Together these used 8.9 vCPU-hours."]}}